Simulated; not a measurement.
{"step": "SiCl3I* → SiCl2I* + Cl*", "face": "Mo₅Si₃(110)", "about": "Part of a network of reactions for the thermal atomic layer deposition of Mo5Si3 on itself. The slab was cut from the crystal at rev-vdW-DF2's lattice (a = 9.661, c = 4.905 Å), and is 6.8 Å thick, with its lowest 39% of atoms held and Si outermost. In rev-vdW-DF2 it had the lowest surface energy of 18 endings of 3 low-index faces that aren't polar, each in its smallest cell, at chemical potentials midway between those of the film's equilibria with its two neighbouring solids. In rev-vdW-DF2's tests of this slab with Cl, CO and an adatom, a finer k-mesh than the energies' moved an energy of adsorption by up to 0.01 eV (0.7%), a wider cell (where the site was the same) by 0.010 eV (0.5%), and more held layers by 0.11 eV (5.8%), where the percentages are of those energies' mean size.", "method": "Plane-wave PAW DFT in our DFT code. rev-vdW-DF2 made the structures and vibrations, from starts that learned potentials proposed, and r²SCAN+rVV10, optB88-vdW and RPBE are single points on those structures. optB88-vdW is close kin to rev-vdW-DF2, so their agreement shows little, and RPBE has no dispersion, so it binds large fragments too weakly. A star marks what is adsorbed. Each fragment is alone in its cell on a clean face, where a film that grows is crowded and rough. Energies are electronic, with no zero-point energy unless they say so. The slab is Mo30Si24, with its lowest 21 atoms held, in a cell of 1.01 nm² by 25 Å, with a dipole correction. Its k-mesh is 2×2 shifted for structures and 3×3 for energies, which are extrapolated from a Gaussian smearing of 0.2 eV. Each energy had a search for lower electronic states. rev-vdW-DF2's also tested for a magnet, and the other methods have spin only where it found one. Wavenumbers are with the slab held still, so by the reduced mass the stretch of a bond to one of its atoms is too low, by up to about half where that atom is much the lighter. Reactants and products are each at their lowest found, and apart, from runs that aren't among those timed here. For a metal complex that any cycle doses, a whole silane, H2, O2, O3 and N2O, that is only among the forms in which it lands from the gas. Free molecules and solids were relaxed in rev-vdW-DF2 too, in cells and meshes of their own, and each method has one cutoff for them and the slab. Atoms count as bonded within 1.22 times the sum of their covalent radii plus 0.1 Å, and hollows of different stacking aren't told apart.", "search": "The learned potential PET-MAD began 18 scans and 40 guesses with the bonds half made, and refined the lowest, which it also tried at 24 other places. Another learned potential climbed from 32 copies of the lowest tops. DFT tried 2 of the lowest paths, and a lower one may exist. Moves between sites and conformers are taken to be faster than the step. One calculator jumped between all these structures, which is the likely cause of any warning on its trajectory's energy.", "known_errors": ["Against 15 barriers of small molecules on Ru, Rh, Ir and NiAl, derived from measurements (three are those of functionals that match molecular beams, one of them RPBE), the mean absolute error was 0.41 eV (46% of the mean size) in rev-vdW-DF2, 0.50 (55%) in r²SCAN+rVV10, 0.35 (39%) in optB88-vdW and 0.16 (18%) in RPBE. On average rev-vdW-DF2 put the 7 from the gas 0.56 eV (77%) too low, the 5 splittings on the surface 0.29 eV (31%) too low and the 3 recombinations 0.28 eV (22%) too high. In rev-vdW-DF2, 29 differences between them of over 0.2 eV (0.87 on average) were 58% off, and 86% had the right sign. So rev-vdW-DF2 missed our pass mark (0.2 eV and 25%, with differences under 50% off and 85% right in sign). RPBE met it. Trends between faces are barely tested. No measured case had a halogen, a precursor or a large ligand, or was on Mo or a silicide.", "A random 162 steps were searched again on PET-MAD alone, about three times as hard and from another seed. In rev-vdW-DF2 its top was over 0.1 eV lower (about 14% of a typical barrier) in 24, and that much higher in 11. Only 10 of the lower ones were converged saddles that lead to the products, and those were at most 0.5 eV lower.", "As a test of the program alone, VASP made r²SCAN+rVV10 single points on the same structures for 1099 steps of smaller fragments without spin. Its barriers differed from our DFT code's by a mean 0.004 eV (0.6% of their mean size), and by at most 0.03."], "outcome": "The top is a saddle that was converged on DFT's forces, with a negative curvature along its mode. DFT relaxations from its two sides gave the structures before and after it. Those could stop at 0.05 eV/Å, so either may be a shelf and no true minimum. It's the highest point of a path of several stages, not all of which DFT followed. The reactants are still whole on both sides of this saddle, so it only changes how they're bound. A further search went on from there towards the products, and its top lies 0.91 eV lower in rev-vdW-DF2.", "top_above_the_reactants_eV": {"rev-vdW-DF2": 0.17, "r²SCAN+rVV10": 0.29, "optB88-vdW": 0.16, "RPBE": 0.28, "range": "0.13 eV, 58% of their mean size (0.13 eV without RPBE)"}, "top_above_the_free_molecule_eV": {"rev-vdW-DF2": -0.47, "r²SCAN+rVV10": -0.36, "optB88-vdW": -0.54, "RPBE": 0.7, "range": "1.24 eV, 240% of their mean size (0.18 eV without RPBE)", "signs": "differ, but only by RPBE's"}, "reaction_energy_eV": {"rev-vdW-DF2": -1.56, "r²SCAN+rVV10": -1.35, "optB88-vdW": -1.5, "RPBE": -0.7, "range": "0.86 eV, 67% of their mean size (0.21 eV without RPBE)", "signs": "agree"}, "rates": {"about": "By transition-state theory, at kT/h over the highest in free energy of the top and the two sides, with no tunnelling, diffusion or count of equivalent paths. Where two fragments meet, a constant is per site, and is to be multiplied by both coverages. The adsorbate's atoms vibrate harmonically on a rigid slab, with imaginary modes and those under 50 cm⁻¹ raised to that, which understates the entropy of what is loosely bound.", "°C": [200, 300, 400], "forward": {"rev-vdW-DF2_zero_point_change_to_the_top_eV": -0.02, "rev-vdW-DF2_prefactor_over_the_top_at_300_°C_per_s": "3.0e+12", "log10_rate_constant_per_s": {"rev-vdW-DF2": [10.8, 11.1, 11.4], "r²SCAN+rVV10": [9.5, 10.1, 10.4], "optB88-vdW": [11.0, 11.3, 11.5], "RPBE": [9.6, 10.1, 10.5], "range": [1.5, 1.2, 1.1], "range_without_RPBE": [1.5, 1.2, 1.1]}}, "backward": {"rev-vdW-DF2_zero_point_change_to_the_top_eV": 0.01, "rev-vdW-DF2_prefactor_over_the_top_at_300_°C_per_s": "2.2e+13", "log10_rate_constant_per_s": {"rev-vdW-DF2": [-5.2, -2.0, 0.3], "r²SCAN+rVV10": [-4.2, -1.2, 1.0], "optB88-vdW": [-4.4, -1.3, 0.9], "RPBE": [2.8, 4.6, 5.9], "range": [8.0, 6.6, 5.6], "range_without_RPBE": [1.0, 0.8, 0.7]}}, "from_the_gas": {"about": "Of an ideal gas that is trapped at every collision, and then either leaves or takes this step, on 15 sites a nm².", "collisions_per_site_and_s_at_10_Pa": [5000.0, 4500.0, 4200.0], "log10_chance_per_collision": {"rev-vdW-DF2": [-0.1, -0.4, -0.7], "r²SCAN+rVV10": [-0.8, -1.2, -1.5], "optB88-vdW": [0.0, -0.2, -0.4], "RPBE": [-12.0, -10.5, -9.4], "range": [12.0, 10.3, 9.0], "range_without_RPBE": [0.8, 1.0, 1.1]}}}, "in_rev-vdW-DF2": {"apart": {"SiCl3I*": "I to 2 Mo", "Cl*": "Cl to 2 Mo", "SiCl2I*": "Cl to 2 Mo; Si to 1 Si; I to 2 Mo"}, "along_the_path": {"before": {"eV_against_the_top_on_the_structures_mesh": -0.14, "parting_Si2–Cl3_Å": 2.04, "bonded": "I to 2 Mo"}, "top": {"eV_against_the_top_on_the_structures_mesh": 0.0, "parting_Si2–Cl3_Å": 2.09, "bonded": "I to 2 Mo"}, "after": {"eV_against_the_top_on_the_structures_mesh": -1.55, "parting_Si2–Cl3_Å": 2.44, "bonded": "Si to 1 Si; Cl to 2 Mo; I to 2 Mo"}}, "at_the_top": {"bonds_to_the_slab_Å": {"I5–Mo(s)": [2.76, 2.77]}, "own_bonds_Å": {"Cl1–Si2": 2.08, "Si2–Cl3": 2.09, "Si2–Cl4": 2.08, "Si2–I5": 2.86}, "bader_charge_e": -0.29, "bader_charges_e": {"Cl1": -0.72, "Si2": 2.06, "Cl3": -0.72, "Cl4": -0.71, "I5": -0.2}, "work_function_eV": {"clean": 4.92, "with_it": 4.97}, "d_band_centre_of_the_bonded_atoms_when_clean_eV": -0.32, "largest_move_of_a_slab_atom_Å": 0.12, "wavenumbers_cm-1": "48i 21 25 38 54 67 73 94 131 149 159 228 408 502 524", "structure_Å": "Cl1 0.00 0.00 3.32; Si2 -1.47 -1.39 2.84; Cl3 -0.50 -3.20 2.49; Cl4 -2.63 -1.70 4.54; I5 -3.36 0.29 1.49; Mo(s) -2.30 1.17 -0.90; Mo(s) -4.17 -0.84 -0.90"}}, "notes": ["SiCl3I* is taken as it lands from the gas, with no full bond from its Si to the slab. A form with one may be much lower, and may be the one in which it lands on another face.", "In RPBE the reactant lies above the free molecule at this structure, so that method's rates here mean little."], "run_times": ["a search for a fragment's poses with the learned potential PET-MAD (59 atoms): 333 s on 16 vCPUs (Intel Xeon).", "a search for a step's saddles with the learned potential PET-MAD, 2 runs (59 atoms): 389 to 1,830 s each on 16 vCPUs (AMD EPYC, Intel Xeon).", "rev-vdW-DF2 search for a saddle and its ends in our DFT code, with the learned potential PET-MAD choosing the steps, 3 runs (59 atoms): 231 to 574 s each on 16 vCPUs (AMD EPYC, Intel Xeon).", "rev-vdW-DF2 relaxation of a slab in our DFT code (54 atoms): 20 s on 16 vCPUs (AMD EPYC).", "rev-vdW-DF2 single point on a slab in our DFT code, with a search for lower electronic states, 3 runs (54 to 59 atoms): 17 to 189 s each on 16 vCPUs (AMD EPYC, Intel Xeon).", "r²SCAN+rVV10 single point on a slab in our DFT code, with a search for lower electronic states, 2 runs (54 to 59 atoms): 51 to 100 s each on 16 vCPUs (AMD EPYC).", "optB88-vdW single point on a slab in our DFT code, with a search for lower electronic states, 2 runs (54 to 59 atoms): 41 to 52 s each on 16 vCPUs (Intel Xeon).", "RPBE single point on a slab in our DFT code, with a search for lower electronic states, 2 runs (54 to 59 atoms): 28 to 41 s each on 16 vCPUs (Intel Xeon).", "searches for saddles and their ends with a learned potential, and not DFT (59 atoms): 23 s on one shared H100.", "rev-vdW-DF2 force constants of an adsorbate by finite differences in our DFT code (59 atoms): 433 s on 16 vCPUs (AMD EPYC)."]}